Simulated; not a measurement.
{"material": "amorphous SiO₂/largely crystalline HfO₂ with an oxide layer of Ra", "family": "dipole layers between amorphous silica and largely crystalline hafnia", "design": {"dopant": "Ra", "codopant": null, "share": 50}, "added_cations_1e14_per_cm2": {"Ra": 7.26}, "method": "Learned potentials made this structure. NEP89 quenched the two films, and PET-MAD relaxed them, and then, with every mass set to 25 u, melted the middle of the stack at 5000 K, held it at 3200 K for 4.5 ps, cooled it to 1400 K in 9 ps and then to 100 K, and relaxed it. r²SCAN at 500 eV (PAW, Γ point, dipole correction) then relaxed it for up to 12 steps, towards 0.12 eV/Å. Atoms tagged 0 stayed where the potentials put them, and those tagged 2 moved as one body. The undoped stacks' and crystalline oxides' values were calculated beforehand in the DFT code, with the same PAW files. A threshold shift is the vacuum step of a blank, which is the same stack with a layer of HfO₂, less this stack's.", "check_against_measurements": "This method missed its check: for six elements, differences between mean shifts were 0.32 V off, where 0.25 was allowed and predicting no change gives 0.44. That supports a large change's direction, and not its size. The other quantities are unchecked. No measured shift was compared for Ra.", "limits": "There is no silicon channel, gate metal or fixed charge, and the layer was put at the interface by hand. The potentials have no explicit long-range electrostatics. PET-MAD's energies favour large dipoles more than r²SCAN's do, so it probably exaggerates differences between layers. The slab's free faces can set its gap. The melt's height is fixed by an assumed volume for each oxide, which the added thickness mostly repeats.", "note": "This is one small glass. Its step scatters from glass to glass by 0.6 to 1.2 V, depending on the layer, so only the mean of many is a prediction. A state's shares are as the DFT code divides it among the atoms, and another division would give other shares.", "zero_of_the_shifts": "The blank only adds HfO₂ to HfO₂, which should shift nothing, yet its vacuum step lies 0.26 ± 0.05 V from that of the stack with no layer, for an unknown cause. So the zero of these shifts is unsure by about that much, and those from the blank were mostly more negative than the measured ones.", "threshold_shift_of_all_cells_V": {"mean": -1.057, "standard_error": 0.083, "cells": 127, "mean_from_the_stack_with_no_layer": -0.793}, "r2SCAN": {"vacuum_step_hafnia_less_silica_eV": -0.293, "slab_gap_eV": 3.664, "highest_filled_state_shares": {"O": 0.95, "Si": 0.0, "Hf": 0.05, "Ra": 0.0}, "lowest_empty_state_shares": {"O": 0.62, "Si": 0.05, "Hf": 0.08, "Ra": 0.25}, "threshold_shift_V": -1.565, "largest_force_left_eV_per_angstrom": 0.111, "dopants": {"Ra": {"effective_coordination_number": 5.79, "oxygen_bond_angstrom": 2.787, "share_of_its_oxygens_on_Si": 0.31, "share_of_its_oxygens_on_Hf": 0.83}}, "Si_O_Si_bridges": 43, "oxygens_on_one_Si": 10, "O_O_bonds": 0}, "structure_from_the_learned_potentials": {"cell_angstrom": [10.5, 10.5, 30.0], "elements": "O O Si O Si O O O O O Si Si O O O O O O O Si O O Si O O O O O Si O O O O Si O Si O Si O O Si O O O Si O O O Si O Si Si Si Si Si O O O O O O O O O Si Si Si Si O Si O Si Hf O O O Hf Hf O O O O O O Hf Hf O O O O O O O O O O O O O O O Hf Hf O O Hf Hf O O Hf Hf O O O Hf O O Hf Hf Hf O Hf O O O O O Hf O O Hf Hf O Hf O O O O Hf Hf O O Hf Hf O Ra O Ra O O O Ra O O O Ra Ra Ra Ra Ra", "tags": "0001001101111000001110110011010100000101011001001011111111001111100000001122122121212221211112212222221121111222212211221121211222112111121211121111111111111111", "positions_angstrom": [[3.497, 2.172, 6.321], [4.709, 10.22, 8.648], [0.591, 2.062, 8.683], [7.539, 2.715, 9.451], [2.102, 1.363, 6.331], [1.678, 7.81, 5.224], [0.923, 1.986, 10.279], [3.004, 3.241, 11.516], [9.574, 1.588, 8.34], [8.76, 0.854, 10.675], [6.713, 4.111, 9.887], [10.104, 5.036, 11.394], [5.636, 3.456, 10.972], [1.025, 2.388, 5.666], [9.637, 4.157, 6.414], [4.038, 8.484, 5.876], [7.383, 0.137, 8.29], [5.687, 0.768, 6.481], [2.616, 5.561, 12.898], [2.63, 4.838, 11.434], [9.68, 6.264, 10.488], [10.448, 8.305, 8.956], [4.655, 0.99, 9.611], [9.331, 3.602, 11.201], [1.365, 6.654, 7.604], [8.922, 6.267, 8.035], [7.825, 7.859, 9.918], [2.431, 7.859, 9.892], [2.509, 8.99, 5.982], [7.09, 7.552, 12.55], [2.26, 10.498, 5.456], [3.282, 0.898, 10.442], [4.19, 7.248, 8.252], [8.236, 1.189, 9.158], [9.948, 6.637, 5.689], [6.011, 10.142, 7.623], [7.526, 5.428, 5.994], [3.896, 7.078, 9.817], [5.747, 3.474, 6.396], [5.826, 9.29, 15.711], [4.978, 2.168, 6.936], [7.071, 5.45, 10.821], [9.787, 1.573, 12.918], [4.911, 2.234, 8.579], [9.001, 5.64, 6.543], [5.233, 7.533, 10.656], [5.216, 6.1, 6.356], [1.629, 1.094, 7.88], [0.738, 1.769, 13.629], [0.963, 3.523, 8.043], [0.848, 7.722, 16.263], [9.213, 7.23, 9.295], [5.897, 2.1, 11.848], [2.245, 1.848, 11.21], [6.823, 7.096, 11.025], [3.597, 5.571, 10.367], [10.248, 8.841, 16.674], [1.83, 1.045, 12.6], [6.573, 4.87, 8.449], [2.074, 9.091, 7.534], [7.433, 2.218, 12.434], [5.033, 1.63, 13.086], [1.116, 4.789, 10.91], [0.099, 6.421, 15.583], [8.881, 2.137, 11.7], [6.244, 4.941, 6.842], [4.938, 7.596, 6.884], [1.471, 7.997, 8.529], [6.199, 8.6, 7.156], [1.042, 6.544, 6.005], [1.518, 5.007, 5.721], [0.704, 3.779, 6.441], [5.061, 10.45, 17.145], [0.547, 1.234, 15.114], [6.446, 6.548, 22.961], [9.946, 4.025, 22.772], [6.317, 5.046, 20.665], [8.195, 5.433, 23.254], [8.191, 9.312, 24.707], [1.548, 7.036, 17.583], [6.445, 4.024, 22.77], [5.331, 1.905, 17.293], [2.945, 6.548, 22.963], [7.955, 7.547, 17.296], [4.694, 5.434, 23.253], [1.194, 0.186, 23.239], [8.198, 6.873, 24.774], [8.75, 8.494, 19.614], [9.944, 1.305, 22.953], [10.006, 3.994, 15.564], [5.867, 4.538, 16.23], [2.315, 4.82, 18.64], [3.62, 0.431, 15.817], [4.692, 9.313, 24.711], [4.695, 6.872, 24.776], [6.63, 9.902, 18.555], [6.442, 9.276, 22.758], [4.693, 4.059, 24.722], [9.945, 6.551, 22.952], [4.693, 1.617, 24.768], [9.945, 9.279, 22.756], [6.446, 8.023, 24.344], [2.964, 9.259, 20.529], [4.76, 10.155, 21.038], [2.945, 9.274, 22.757], [8.308, 6.631, 19.056], [0.879, 4.846, 17.224], [6.481, 7.346, 20.175], [8.161, 10.492, 21.143], [1.194, 5.433, 23.252], [9.945, 8.021, 24.338], [1.196, 4.06, 24.724], [1.194, 1.617, 24.77], [9.766, 0.222, 18.824], [2.945, 8.022, 24.344], [2.944, 1.3, 22.952], [2.27, 4.867, 15.776], [9.648, 2.268, 16.464], [9.945, 2.767, 24.351], [6.444, 2.766, 24.35], [3.685, 9.803, 18.592], [1.072, 5.142, 14.181], [8.193, 4.059, 24.726], [8.322, 3.053, 17.702], [2.943, 4.024, 22.768], [0.945, 8.341, 20.193], [4.503, 5.302, 21.181], [4.693, 0.184, 23.238], [1.19, 6.872, 24.774], [6.444, 1.3, 22.955], [8.513, 9.528, 17.662], [1.544, 6.437, 19.731], [8.194, 1.617, 24.772], [6.441, 3.472, 17.825], [10.086, 5.661, 18.702], [1.262, 3.271, 13.596], [1.361, 0.206, 21.009], [1.193, 9.312, 24.71], [10.043, 9.75, 20.586], [8.194, 0.187, 23.238], [8.282, 5.414, 20.991], [3.305, 7.412, 19.973], [6.584, 9.289, 20.55], [2.944, 2.766, 24.348], [5.977, 3.262, 19.811], [3.678, 9.352, 13.722], [2.005, 8.322, 15.331], [9.721, 3.19, 20.352], [5.841, 0.885, 10.726], [9.96, 5.467, 12.947], [6.748, 5.374, 18.643], [3.338, 3.006, 20.428], [8.498, 0.522, 16.261], [1.148, 5.208, 21.145], [0.609, 2.822, 17.696], [7.664, 10.003, 13.867], [4.051, 3.0, 15.036], [1.586, 0.189, 17.376], [7.868, 5.89, 14.866], [4.507, 6.824, 17.593]]}, "structure_after_r2SCAN": {"cell_angstrom": [10.5, 10.5, 30.0], "elements": "O O Si O Si O O O O O Si Si O O O O O O O Si O O Si O O O O O Si O O O O Si O Si O Si O O Si O O O Si O O O Si O Si Si Si Si Si O O O O O O O O O Si Si Si Si O Si O Si Hf O O O Hf Hf O O O O O O Hf Hf O O O O O O O O O O O O O O O Hf Hf O O Hf Hf O O Hf Hf O O O Hf O O Hf Hf Hf O Hf O O O O O Hf O O Hf Hf O Hf O O O O Hf Hf O O Hf Hf O Ra O Ra O O O Ra O O O Ra Ra Ra Ra Ra", "tags": "0001001101111000001110110011010100000101011001001011111111001111100000001122122121212221211112212222221121111222212211221121211222112111121211121111111111111111", "positions_angstrom": [[3.497, 2.172, 6.321], [4.709, 10.22, 8.648], [0.591, 2.062, 8.683], [7.571, 2.736, 9.415], [2.102, 1.363, 6.331], [1.678, 7.81, 5.224], [0.938, 1.964, 10.267], [3.058, 3.213, 11.391], [9.574, 1.588, 8.34], [8.775, 0.856, 10.662], [6.747, 4.119, 9.891], [10.158, 5.036, 11.391], [5.708, 3.447, 10.99], [1.025, 2.388, 5.666], [9.637, 4.157, 6.414], [4.038, 8.484, 5.876], [7.383, 0.137, 8.29], [5.687, 0.768, 6.481], [2.693, 5.506, 12.814], [2.659, 4.8, 11.362], [9.669, 6.232, 10.464], [10.448, 8.305, 8.956], [4.668, 0.988, 9.61], [9.362, 3.592, 11.258], [1.365, 6.654, 7.604], [8.922, 6.267, 8.035], [7.822, 7.864, 9.876], [2.433, 7.829, 9.871], [2.509, 8.99, 5.982], [7.128, 7.608, 12.506], [2.26, 10.498, 5.456], [3.297, 0.851, 10.417], [4.19, 7.248, 8.252], [8.236, 1.189, 9.158], [9.948, 6.637, 5.689], [6.011, 10.142, 7.623], [7.526, 5.428, 5.994], [3.906, 7.059, 9.814], [5.747, 3.474, 6.396], [6.077, 9.285, 15.737], [4.978, 2.168, 6.936], [7.074, 5.478, 10.786], [9.84, 1.473, 12.913], [4.911, 2.234, 8.579], [9.001, 5.64, 6.543], [5.234, 7.533, 10.64], [5.216, 6.1, 6.356], [1.629, 1.094, 7.88], [0.812, 1.771, 13.577], [0.963, 3.523, 8.043], [1.125, 7.792, 16.175], [9.214, 7.225, 9.301], [5.957, 2.065, 11.828], [2.277, 1.822, 11.188], [6.833, 7.117, 11.013], [3.629, 5.532, 10.283], [10.505, 8.867, 16.661], [1.894, 1.012, 12.57], [6.573, 4.87, 8.449], [2.074, 9.091, 7.534], [7.478, 2.161, 12.447], [5.055, 1.576, 13.019], [1.144, 4.796, 10.821], [0.363, 6.477, 15.539], [8.938, 2.108, 11.726], [6.244, 4.941, 6.842], [4.938, 7.596, 6.884], [1.471, 7.997, 8.529], [6.199, 8.6, 7.156], [1.042, 6.544, 6.005], [1.518, 5.007, 5.721], [0.704, 3.779, 6.441], [5.378, 10.574, 17.082], [0.761, 1.324, 15.089], [6.816, 6.697, 22.864], [10.316, 4.174, 22.674], [6.644, 5.099, 20.584], [8.566, 5.582, 23.156], [8.562, 9.461, 24.61], [1.928, 7.136, 17.447], [6.816, 4.172, 22.672], [5.794, 1.995, 17.077], [3.316, 6.696, 22.865], [8.194, 7.649, 17.287], [5.065, 5.582, 23.156], [1.564, 0.334, 23.142], [8.569, 7.022, 24.676], [9.096, 8.63, 19.578], [10.315, 1.453, 22.856], [10.176, 4.031, 15.533], [6.183, 4.695, 16.202], [2.699, 4.975, 18.532], [3.937, 0.556, 15.785], [5.063, 9.462, 24.614], [5.066, 7.021, 24.679], [6.957, 10.049, 18.503], [6.813, 9.425, 22.66], [5.064, 4.208, 24.625], [10.316, 6.699, 22.854], [5.064, 1.766, 24.67], [10.316, 9.428, 22.658], [6.816, 8.171, 24.246], [3.328, 9.432, 20.424], [5.129, 10.313, 20.959], [3.316, 9.422, 22.66], [8.65, 6.751, 19.042], [1.215, 4.92, 17.195], [6.822, 7.498, 20.086], [8.529, 10.667, 21.055], [1.564, 5.582, 23.155], [10.316, 8.169, 24.241], [1.566, 4.208, 24.627], [1.565, 1.765, 24.672], [10.073, 0.383, 18.701], [3.316, 8.171, 24.247], [3.315, 1.449, 22.854], [2.44, 4.776, 15.634], [9.916, 2.329, 16.498], [10.316, 2.915, 24.254], [6.815, 2.914, 24.252], [4.022, 9.956, 18.525], [1.168, 5.113, 14.136], [8.564, 4.208, 24.628], [8.627, 3.101, 17.77], [3.314, 4.172, 22.671], [1.312, 8.53, 20.026], [4.863, 5.453, 21.099], [5.064, 0.333, 23.14], [1.561, 7.021, 24.676], [6.815, 1.449, 22.858], [8.814, 9.636, 17.593], [1.942, 6.608, 19.609], [8.565, 1.766, 24.674], [6.754, 3.575, 17.756], [10.436, 5.801, 18.638], [1.206, 3.291, 13.358], [1.711, 0.394, 20.9], [1.564, 9.46, 24.612], [10.401, 9.926, 20.461], [8.565, 0.336, 23.141], [8.609, 5.536, 20.926], [3.681, 7.584, 19.919], [6.949, 9.439, 20.467], [3.315, 2.915, 24.25], [6.148, 3.377, 19.687], [3.906, 9.527, 13.695], [2.164, 8.488, 15.185], [10.079, 3.316, 20.239], [5.898, 0.892, 10.665], [10.058, 5.547, 12.913], [7.14, 5.46, 18.603], [3.545, 3.164, 20.347], [8.731, 0.603, 16.185], [1.551, 5.39, 21.043], [0.926, 2.918, 17.686], [7.813, 10.012, 13.85], [4.339, 3.106, 15.015], [1.879, 0.195, 17.254], [8.119, 6.077, 14.946], [5.048, 7.033, 17.631]]}, "run_times": ["melt and quench of 2 cells with the learned potential PET-MAD, 64 runs (160 atoms): 1,939 to 7,159 s each on 4 vCPUs (AMD EPYC, Intel Xeon).", "r²SCAN relaxation, 127 runs (160 atoms): 325 to 2,593 s each on 16 vCPUs (AMD EPYC, Intel Xeon).", "HSE06 single point, 4 runs (160 atoms): 514 to 801 s each on 16 vCPUs (AMD EPYC, Intel Xeon)."]}